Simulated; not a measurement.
{"molecule": "HfCp2H2", "what": "How bis(cyclopentadienyl)dihydridohafnium ionises, takes up an electron and breaks into ions, in the gas", "formula": "C10H12Hf", "ligands": {"Cp": "cyclopentadienyl"}, "about": "Each species is calculated as one molecule in vacuum, in its lowest form found. Molecules are chosen to fill series, and some have never been made.", "series": ["The ions of MCp2H2, in the gas", "The ions of HfH2X2, in the gas", "The ions of HfCp2X2, in the gas", "The ions of HfCpₙH2, in the gas", "The ions of HfCp₄₋ₙHₙ, in the gas", "The ions of HfCp2Hₙ, in the gas", "Ions by the loss of Cp from MCp2H2, in the gas", "Ions by the loss of X from HfH2X2, in the gas", "Ions by the loss of Cp from HfCp2X2, in the gas", "Ions by the loss of Cp from HfCp2Hₙ, in the gas", "Ions by the loss of H from MCp2H2, in the gas", "Ions by the loss of H from HfH2X2, in the gas", "Ions by the loss of X from HfCp2X2, in the gas", "Ions by the loss of H from HfCpₙH2, in the gas", "Ions by the loss of H from HfCp₄₋ₙHₙ, in the gas"], "method": {"program": "PySCF 2.15.1, with density fitting. Our own code converges most of its orbitals, by direct minimisation, moves the atoms, and does some of its sums in a faster order.", "structures": "Relaxed in ωB97X-D3(BJ) and def2-TZVP (def2-SVP on C and H past 12 atoms), with core potentials beyond Kr, and with diffuse s and p functions for an anion. Differences of its forces gave the harmonic vibrations. Hirshfeld's charges and spins rest on spherical, spin-restricted Hartree–Fock atoms in their ground configurations, with fractional fillings.", "search": "A neutral's shapes, conformers and spins were searched with the learned potential OrbMol-v2, and then with DFT. Each ion was relaxed in its likely spins, first in def2-SVP, from the neutral's structure, from forms that the potential proposed and, with up to 8 atoms, from stretched and bent ones. It's the lowest form that any start reached, even if its bonds changed. Other isomers weren't searched for, and may lie lower.", "energies": "Differences of single points on those structures, with all electrons and scalar relativity (X2C), in x2c-TZVPPall with diffuse s, p and d functions (on H, x2c-TZVPall with a diffuse s). Each electronic state is the lowest found in ωB97X-D3(BJ), and the other methods start from it. Open shells are unrestricted, and so is a singlet where that was found to lower it. The main method is ωB97M-V, whose VV10 term is added after convergence, and B2GP-PLYP is a double hybrid. Each species has the spin that is lowest in ωB97M-V, unless all three other functionals put another lower. PBE0, and r²SCAN more so, tend to spread a hole or an extra electron too widely, which makes such ions too stable. An anion counts only if it holds its electron, in ωB97M-V and at its own structure, since the energy of one that doesn't depends on the basis.", "shared_terms": "Every method's value includes the same spin–orbit shift, from two-component X2C with Boettger's screening, in a split-valence basis, with 30% exact and 70% non-collinear Slater exchange, whose spin part is scaled where a transition metal's spin would otherwise change. In tests that scaling itself lowered a state by up to 0.14 eV (2% of an ionisation energy), and which states had it isn't recorded. The shift can also miss much of a degenerate level's lowering, which matters most in small radicals of heavy metals. Adiabatic values and thresholds are for 0 K, with the same unscaled zero-point energies. Vertical ones have none. An affinity is positive where the anion lies below the neutral.", "neutrals_whose_search_was_refined_in_PBE0-D3(BJ)_in_dft": ["HfCp2H2", "HfCpH2", "Cp", "HfCp2H"]}, "checks_against_measurements": ["On 24 measured vertical ionisation energies of transition metals' compounds (d⁰ and d¹⁰ halides and oxides, metallocenes and two carbonyls), ωB97M-V is off by a mean of 0.22 eV (2.3%), which passes the limit of 5% that was set beforehand, as do its trends. It had no case like this one, so this counts as unchecked.", "On 23 measured adiabatic ionisation energies of transition metals' compounds (small oxides, carbonyls, Cp compounds and three monofluorides), ωB97M-V is off by a mean of 0.22 eV (2.9%), which passes the limit of 5% that was set beforehand, as do its trends. It had no case like this one, so this counts as unchecked.", "On 36 measured adiabatic electron affinities of transition metals' compounds (mostly oxides and carbonyls, with only two halides), ωB97M-V is off by a mean of 0.20 eV (9.8%), which passes the limit of 12% that was set beforehand, as do its trends. It had no case like this one, so this counts as unchecked.", "On 14 measured vertical detachment energies (two thirds of them of metal halides' closed-shell anions), ωB97M-V is off by a mean of 0.13 eV (2.7%), but that is too few to judge. It gave no value for 1 more. Its mean signed error is -2.0%, and its largest is 0.22 eV. Its differences between related molecules are 17% off, and 5 of the 5 that are clearly not zero have the right sign. The other methods' mean errors are PBE0-D3(BJ) 11.1% on 14, r²SCAN-D4 15.0% on 14, B2GP-PLYP-D3(BJ) 5.4% on 14, CCSD(T) 1.2% on 14.", "On 16 measured thresholds of dissociative ionisation (of halomethanes, three hydrides and three carbonyls), ωB97M-V is off by a mean of 0.25 eV (2.1%), which passes the limit of 3% that was set beforehand, as do its trends. It had no case like this one, so this counts as unchecked.", "Vertical affinities and the other thresholds have no check of their own."], "check_of_the_search": "120 of these molecules, of up to 25 atoms, were drawn at random and calculated again from other starts, with twice the search. Of 63 main-group ones, 59 kept their ionisation energies and adiabatic affinity within 0.05 eV (about 0.5% of an ionisation energy), and in 1 a value changed by over 0.2 eV or only one search found the ion. Of 57 with a transition metal, 54 kept their ionisation energies and adiabatic affinity within 0.05 eV (about 0.5% of an ionisation energy), and in none a value changed by over 0.2 eV or only one search found the ion.", "check_in_a_second_code": "Psi4 1.11 repeated ωB97M-V's single points for 56 small molecules drawn at random, from its own first guess and with no search for the electronic state. Of 99 adiabatic ionisation energies and affinities, 88 agree within 0.02 eV (about 0.2% of an ionisation energy, or 1% of an affinity), and 9 differ by over 0.1 eV. In 8 of those Psi4's total energies are the higher, as they would be if it stopped in a higher state. The median difference is 0.3 meV. ", "doubts": ["Some of these results are doubtful; see the notes after them."], "ionisation": {"vertical_ionisation_energy": {"eV": {"ωB97M-V": 8.96, "PBE0-D3(BJ)": 8.65, "r²SCAN-D4": 8.52, "B2GP-PLYP-D3(BJ)": 9.02}, "agreement": "They agree on its sign, and span 0.50 eV (6% of ωB97M-V's).", "of_which_eV": {"spin–orbit": -0.01}}, "adiabatic_ionisation_energy": {"the_ion_is": "rearranged", "eV": {"ωB97M-V": 6.88, "PBE0-D3(BJ)": 6.72, "r²SCAN-D4": 6.79, "B2GP-PLYP-D3(BJ)": 6.84}, "agreement": "They agree on its sign, and span 0.16 eV (2% of ωB97M-V's).", "of_which_eV": {"zero-point": 0.06, "spin–orbit": -0.02}}, "the_ion's_relaxation_from_the_neutral's_structure_in_ωB97M-V_eV": -2.13, "the_orbital_that_is_emptied_in_ωB97M-V": {"percent_on": {"C 2p": 44, "Hf 5d": 31, "H 1s": 23}, "rms_radius_Å": 2.2, "without_that_electron_it_is_a": "doublet"}, "notes": ["HfCp2H2⁺ has 1 new H–H contact at a bonding distance (0.82 Å).", "A spectrum is unlikely to show the adiabatic value, since that form is so unlike the neutral, and a barrier may lie between them."]}, "attachment": {"adiabatic_electron_affinity": {"eV": {"ωB97M-V": 0.2, "PBE0-D3(BJ)": 0.29, "r²SCAN-D4": 0.36, "B2GP-PLYP-D3(BJ)": 0.2}, "agreement": "They agree on its sign, and span 0.16 eV (80% of ωB97M-V's).", "of_which_eV": {"zero-point": 0.12, "spin–orbit": 0.0}}, "anion's_vertical_detachment_energy": {"eV": {"ωB97M-V": 0.3, "PBE0-D3(BJ)": 0.4, "r²SCAN-D4": 0.46, "B2GP-PLYP-D3(BJ)": 0.29}, "agreement": "They agree on its sign, and span 0.17 eV (57% of ωB97M-V's).", "of_which_eV": {"spin–orbit": 0.0}}, "the_extra_electron's_orbital_in_the_relaxed_anion_in_ωB97M-V": {"percent_on": {"Hf 5d": 64, "C 2p": 30, "beyond the free atoms' filled and partly filled shells": 5}, "rms_radius_Å": 2.1, "without_that_electron_it_is_a": "singlet"}, "notes": ["At the neutral's structure, HfCp2H2⁻ isn't bound in these calculations, so no vertical affinity is given."]}, "breaking": {"a_threshold_is": "The least energy that an electron has to bring, for two parts at rest in their lowest forms. An ion can appear later than that, since no barrier or rate of breaking is calculated, and attachment happens only at the molecule's resonances, which aren't calculated either. A negative threshold means that the step gives out energy. To break a bond into neutrals or an ion pair, an electron usually has to excite the molecule first, which can take several eV more than the energy given. Only the breaks that are listed were calculated, and another, such as one within a ligand or the loss of H2 or HX, may need less.", "breaks": [{"parts": [{"species": "HfCpH2", "name": "(cyclopentadienyl)dihydridohafnium", "spins": {"HfCpH2": "doublet", "HfCpH2⁺": "singlet", "HfCpH2⁻": "singlet"}, "in_ωB97M-V_eV": {"adiabatic ionisation energy": 6.32, "adiabatic electron affinity": 0.37}}, {"species": "Cp", "name": "cyclopentadienyl radical", "spins": {"Cp": "doublet", "Cp⁺": "triplet", "Cp⁻": "singlet"}, "in_ωB97M-V_eV": {"adiabatic ionisation energy": 8.32, "adiabatic electron affinity": 1.78}}], "thresholds": [{"bond dissociation energy at 0 K": "HfCp2H2 → HfCpH2 + Cp", "eV": {"ωB97M-V": 4.92, "PBE0-D3(BJ)": 4.81, "r²SCAN-D4": 4.72, "B2GP-PLYP-D3(BJ)": 5.08}, "agreement": "They agree on its sign, and span 0.36 eV (7% of ωB97M-V's).", "of_which_eV": {"zero-point": -0.28, "spin–orbit": 0.01}}, {"dissociative ionisation": "e⁻ + HfCp2H2 → HfCpH2⁺ + Cp + 2 e⁻", "eV": {"ωB97M-V": 11.24, "PBE0-D3(BJ)": 11.11, "r²SCAN-D4": 11.12, "B2GP-PLYP-D3(BJ)": 11.41}, "agreement": "They agree on its sign, and span 0.30 eV (3% of ωB97M-V's).", "of_which_eV": {"zero-point": -0.19, "spin–orbit": 0.02}, "dissociation_energy_of_HfCp2H2⁺_into_these_in_ωB97M-V_eV": 4.36}, {"dissociative ionisation": "e⁻ + HfCp2H2 → HfCpH2 + Cp⁺ + 2 e⁻", "eV": {"ωB97M-V": 13.23, "PBE0-D3(BJ)": 13.05, "r²SCAN-D4": 12.92, "B2GP-PLYP-D3(BJ)": 13.27}, "agreement": "They agree on its sign, and span 0.35 eV (3% of ωB97M-V's).", "of_which_eV": {"zero-point": -0.2, "spin–orbit": 0.01}, "dissociation_energy_of_HfCp2H2⁺_into_these_in_ωB97M-V_eV": 6.36}, {"dissociative attachment": "e⁻ + HfCp2H2 → HfCpH2⁻ + Cp", "eV": {"ωB97M-V": 4.54, "PBE0-D3(BJ)": 4.43, "r²SCAN-D4": 4.33, "B2GP-PLYP-D3(BJ)": 4.65}, "agreement": "They agree on its sign, and span 0.32 eV (7% of ωB97M-V's).", "of_which_eV": {"zero-point": -0.37, "spin–orbit": -0.02}, "dissociation_energy_of_HfCp2H2⁻_into_these_in_ωB97M-V_eV": 4.74}, {"dissociative attachment": "e⁻ + HfCp2H2 → HfCpH2 + Cp⁻", "eV": {"ωB97M-V": 3.13, "PBE0-D3(BJ)": 3.08, "r²SCAN-D4": 3.03, "B2GP-PLYP-D3(BJ)": 3.25}, "agreement": "They agree on its sign, and span 0.22 eV (7% of ωB97M-V's).", "of_which_eV": {"zero-point": -0.28, "spin–orbit": 0.01}, "dissociation_energy_of_HfCp2H2⁻_into_these_in_ωB97M-V_eV": 3.34}, {"ion pair": "e⁻ + HfCp2H2 → HfCpH2⁺ + Cp⁻ + e⁻", "eV": {"ωB97M-V": 9.46, "PBE0-D3(BJ)": 9.37, "r²SCAN-D4": 9.43, "B2GP-PLYP-D3(BJ)": 9.57}, "agreement": "They agree on its sign, and span 0.20 eV (2% of ωB97M-V's).", "of_which_eV": {"zero-point": -0.19, "spin–orbit": 0.02}}]}, {"parts": [{"species": "HfCp2H", "name": "bis(cyclopentadienyl)hydridohafnium", "spins": {"HfCp2H": "doublet", "HfCp2H⁺": "singlet", "HfCp2H⁻": "triplet"}, "in_ωB97M-V_eV": {"adiabatic ionisation energy": 5.65, "adiabatic electron affinity": 0.1}}, {"species": "H", "name": "hydrogen atom", "spins": {"H": "doublet", "H⁺": "singlet", "H⁻": "singlet"}, "in_ωB97M-V_eV": {"adiabatic ionisation energy": 13.45, "adiabatic electron affinity": 0.76}}], "thresholds": [{"bond dissociation energy at 0 K": "HfCp2H2 → HfCp2H + H", "eV": {"ωB97M-V": 3.16, "PBE0-D3(BJ)": 3.0, "r²SCAN-D4": 3.04, "B2GP-PLYP-D3(BJ)": 3.1}, "agreement": "They agree on its sign, and span 0.16 eV (5% of ωB97M-V's).", "of_which_eV": {"zero-point": -0.23, "spin–orbit": -0.01}}, {"dissociative ionisation": "e⁻ + HfCp2H2 → HfCp2H⁺ + H + 2 e⁻", "eV": {"ωB97M-V": 8.81, "PBE0-D3(BJ)": 8.67, "r²SCAN-D4": 8.83, "B2GP-PLYP-D3(BJ)": 8.74}, "agreement": "They agree on its sign, and span 0.16 eV (2% of ωB97M-V's).", "of_which_eV": {"zero-point": -0.17, "spin–orbit": -0.01}, "dissociation_energy_of_HfCp2H2⁺_into_these_in_ωB97M-V_eV": 1.93}, {"dissociative ionisation": "e⁻ + HfCp2H2 → HfCp2H + H⁺ + 2 e⁻", "eV": {"ωB97M-V": 16.61, "PBE0-D3(BJ)": 16.64, "r²SCAN-D4": 16.65, "B2GP-PLYP-D3(BJ)": 16.68}, "agreement": "They agree on its sign, and span 0.07 eV (0% of ωB97M-V's).", "of_which_eV": {"zero-point": -0.23, "spin–orbit": -0.01}, "dissociation_energy_of_HfCp2H2⁺_into_these_in_ωB97M-V_eV": 9.74}, {"dissociative attachment": "e⁻ + HfCp2H2 → HfCp2H⁻ + H", "eV": {"ωB97M-V": 3.06, "PBE0-D3(BJ)": 2.75, "r²SCAN-D4": 2.73, "B2GP-PLYP-D3(BJ)": 2.95}, "agreement": "They agree on its sign, and span 0.33 eV (11% of ωB97M-V's).", "of_which_eV": {"zero-point": -0.33, "spin–orbit": -0.01}, "dissociation_energy_of_HfCp2H2⁻_into_these_in_ωB97M-V_eV": 3.27}, {"dissociative attachment": "e⁻ + HfCp2H2 → HfCp2H + H⁻", "eV": {"ωB97M-V": 2.4, "PBE0-D3(BJ)": 2.42, "r²SCAN-D4": 2.37, "B2GP-PLYP-D3(BJ)": 2.59}, "agreement": "They agree on its sign, and span 0.22 eV (9% of ωB97M-V's).", "of_which_eV": {"zero-point": -0.23, "spin–orbit": -0.01}, "dissociation_energy_of_HfCp2H2⁻_into_these_in_ωB97M-V_eV": 2.6}, {"ion pair": "e⁻ + HfCp2H2 → HfCp2H⁺ + H⁻ + e⁻", "eV": {"ωB97M-V": 8.05, "PBE0-D3(BJ)": 8.09, "r²SCAN-D4": 8.15, "B2GP-PLYP-D3(BJ)": 8.23}, "agreement": "They agree on its sign, and span 0.18 eV (2% of ωB97M-V's).", "of_which_eV": {"zero-point": -0.17, "spin–orbit": -0.01}}]}], "notes": ["In ωB97M-V the lowest dissociative ionisation here is e⁻ + HfCp2H2 → HfCp2H⁺ + H + 2 e⁻, at 8.81 eV. It's the lowest in the other methods too.", "In ωB97M-V the lowest dissociative attachment here is e⁻ + HfCp2H2 → HfCp2H + H⁻, at 2.40 eV. It's the lowest in the other methods too."]}, "structures": [{"species": "HfCp2H2", "spin": "singlet", "in_ωB97X-D3(BJ)": {"parts": [{"part": "Hf", "count": 1, "Hirshfeld_charge_e": 0.41}, {"part": "Cp", "count": 2, "distances_Å": {"Hf–C": [2.468, 2.483, 2.503, 2.507, 2.508]}, "Hirshfeld_charge_e": -0.01}, {"part": "H", "count": 2, "distances_Å": {"Hf–H": 1.861}, "Hirshfeld_charge_e": -0.2}], "angles_degrees": {"Cp–Hf–Cp": [135], "Cp–Hf–H": [103, 104], "H–Hf–H": [104]}, "zero_point_energy_eV": 4.993, "atoms_Å": "Hf 0.000 0.000 0.000; C -2.260 0.670 -0.854; C -2.277 -0.731 -0.668; C -1.359 -1.308 -1.591; C -0.794 -0.257 -2.360; C -1.336 0.964 -1.891; H -2.831 1.403 -0.285; H -2.887 -1.275 0.053; H -1.150 -2.371 -1.709; H -0.055 -0.368 -3.151; H -1.074 1.961 -2.245; C -0.015 -2.086 1.345; C 1.350 -1.786 1.129; C 1.645 -0.573 1.806; C 0.467 -0.131 2.455; C -0.568 -1.055 2.157; H -0.549 -2.955 0.961; H 2.050 -2.364 0.526; H 2.606 -0.061 1.801; H 0.367 0.771 3.057; H -1.596 -1.001 2.514; H 1.544 -0.009 -1.039; H -0.116 1.752 0.616"}}, {"species": "HfCp2H2⁺", "spin": "doublet", "⟨S²⟩_in_ωB97M-V": 0.75, "starts_relaxed": {"by the learned potential": 28, "by DFT": 3}, "in_ωB97X-D3(BJ)": {"parts": [{"part": "Hf", "count": 1, "Hirshfeld_charge_e": 0.57, "Hirshfeld_spin": 0.65}, {"part": "Cp", "count": 1, "distances_Å": {"Hf–C": [2.413, 2.42, 2.44, 2.444, 2.465]}, "Hirshfeld_charge_e": 0.16, "Hirshfeld_spin": 0.1}, {"part": "Cp", "count": 1, "distances_Å": {"Hf–C": [2.418, 2.432, 2.437, 2.44, 2.45]}, "Hirshfeld_charge_e": 0.16, "Hirshfeld_spin": 0.1}, {"part": "H", "count": 1, "distances_Å": {"Hf–H": 2.058}, "Hirshfeld_charge_e": 0.05, "Hirshfeld_spin": 0.07}, {"part": "H", "count": 1, "distances_Å": {"Hf–H": 2.087}, "Hirshfeld_charge_e": 0.05, "Hirshfeld_spin": 0.08}], "angles_degrees": {"Cp–Hf–Cp": [142], "Cp–Hf–H": [104, 108], "H–Hf–H": [23]}, "zero_point_energy_eV": 5.055, "atoms_Å": "Hf 0.000 0.000 0.000; C -1.194 -0.313 -2.133; C -0.988 -1.596 -1.565; C 0.418 -1.832 -1.514; C 1.080 -0.692 -2.052; C 0.075 0.256 -2.426; H -2.164 0.156 -2.316; H -1.768 -2.291 -1.254; H 0.899 -2.746 -1.165; H 2.154 -0.585 -2.207; H 0.249 1.220 -2.904; C -0.723 -1.492 1.804; C 0.699 -1.436 1.845; C 1.082 -0.108 2.175; C -0.111 0.668 2.321; C -1.223 -0.198 2.099; H -1.323 -2.379 1.597; H 1.377 -2.275 1.682; H 2.102 0.243 2.336; H -0.162 1.715 2.624; H -2.277 0.080 2.165; H 1.548 1.351 -0.129; H 0.916 1.867 -0.175"}}, {"species": "HfCp2H2⁻", "spin": "doublet", "⟨S²⟩_in_ωB97M-V": 0.75, "starts_relaxed": {"by the learned potential": 28, "by DFT": 3}, "in_ωB97X-D3(BJ)": {"parts": [{"part": "Hf", "count": 1, "Hirshfeld_charge_e": 0.25, "Hirshfeld_spin": 0.53}, {"part": "Cp", "count": 2, "distances_Å": {"Hf–C": [2.441, 2.476, 2.477, 2.538, 2.538]}, "Hirshfeld_charge_e": -0.4, "Hirshfeld_spin": 0.21}, {"part": "H", "count": 2, "distances_Å": {"Hf–H": 1.913}, "Hirshfeld_charge_e": -0.23, "Hirshfeld_spin": 0.02}], "angles_degrees": {"Cp–Hf–Cp": [139], "Cp–Hf–H": [104, 105], "H–Hf–H": [89]}, "zero_point_energy_eV": 4.875, "atoms_Å": "Hf 0.000 0.000 0.000; C -1.667 0.991 -1.638; C -2.361 0.129 -0.740; C -1.889 -1.200 -0.975; C -0.897 -1.147 -2.003; C -0.776 0.215 -2.407; H -1.759 2.076 -1.674; H -3.129 0.430 -0.028; H -2.260 -2.104 -0.492; H -0.351 -1.991 -2.424; H -0.064 0.599 -3.136; C 0.926 0.001 2.363; C -0.349 -0.636 2.368; C -0.231 -1.833 1.595; C 1.110 -1.918 1.106; C 1.814 -0.779 1.595; H 1.155 0.964 2.817; H -1.240 -0.284 2.889; H -1.012 -2.579 1.450; H 1.530 -2.717 0.496; H 2.845 -0.520 1.358; H 1.617 0.363 -0.957; H -0.077 1.843 0.506"}}], "notes_on_the_results": {"doubts": ["The methods disagree on the spin of HfCpH2⁻: the triplet is lower in PBE0-D3(BJ) and r²SCAN-D4, by up to 0.13 eV. The relaxed HfCpH2⁻ is taken as the singlet in every method.", "The methods disagree on the spin of HfCp2H⁻: the singlet is lower in B2GP-PLYP-D3(BJ), by up to 0.05 eV. The relaxed HfCp2H⁻ is taken as the triplet in every method.", "In B2GP-PLYP-D3(BJ), HfCp2H2⁺ at the neutral's structure slid away from the electronic state that it started in."]}, "run_times": ["ωB97X-D3(BJ) relaxations of a neutral species, with its vibrations, and its single points in four functionals and with spin–orbit coupling, and its ions at that structure, its Hartree–Fock orbitals and its dipole in small fields, in PySCF, 2 runs (22 to 23 atoms): 1,580 to 2,309 s each on 16 vCPUs (AMD EPYC, Intel Xeon).", "search over the ions' shapes, conformers and spins, with the learned potential OrbMol-v2, 4 runs (10 to 23 atoms): 28 to 282 s each on 4 vCPUs (AMD EPYC, Intel Xeon).", "ωB97X-D3(BJ) relaxations of a cation, with its vibrations, and its single points in four functionals and with spin–orbit coupling, in PySCF, 2 runs (22 to 23 atoms): 2,299 to 3,106 s each on 16 vCPUs (AMD EPYC).", "ωB97X-D3(BJ) relaxations of an anion, with its vibrations, and its single points in four functionals and with spin–orbit coupling, in PySCF, 2 runs (22 to 23 atoms): 1,953 to 4,275 s each on 16 vCPUs (AMD EPYC).", "ωB97X-D3(BJ) relaxations of a neutral species, with its vibrations, and its single points in four functionals and with spin–orbit coupling, and its ions at that structure, its Hartree–Fock orbitals and its dipole in small fields, in PySCF (13 atoms): 659 s on 8 vCPUs (AMD EPYC).", "ωB97X-D3(BJ) relaxations of a cation, with its vibrations, and its single points in four functionals and with spin–orbit coupling, in PySCF (13 atoms): 420 s on 8 vCPUs (Intel Xeon).", "ωB97X-D3(BJ) relaxations of an anion, with its vibrations, and its single points in four functionals and with spin–orbit coupling, in PySCF (13 atoms): 730 s on 8 vCPUs (Intel Xeon).", "ωB97X-D3(BJ) relaxations of a neutral species, with its vibrations, and its single points in four functionals and with spin–orbit coupling, and its ions at that structure, its Hartree–Fock orbitals and its dipole in small fields, in PySCF, 2 runs (1 to 10 atoms): 6 to 519 s each on 4 vCPUs (AMD EPYC).", "ωB97X-D3(BJ) relaxations of a cation, with its vibrations, and its single points in four functionals and with spin–orbit coupling, in PySCF, 2 runs (1 to 10 atoms): 4 to 537 s each on 4 vCPUs (AMD EPYC).", "ωB97X-D3(BJ) relaxations of an anion, with its vibrations, and its single points in four functionals and with spin–orbit coupling, in PySCF, 2 runs (1 to 10 atoms): 4 to 441 s each on 4 vCPUs (AMD EPYC)."]}